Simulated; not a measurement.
{"formula": "MgNiP", "space_group": "P-62m", "property": "electric field gradients and quadrupole couplings", "method": {"name": "r²SCAN", "program": "our DFT code", "known_error": "In our tests on 74 crystals, 83 quadrupole couplings of various elements lay typically 10% from the measured ones, and within 25% four times in five, though small ones can be far off."}, "notes": ["The gradients are for atoms at rest. Vzz is the tensor's principal value of largest size. A coupling is the size of eQVzz/h, for the isotope's tabulated quadrupole moment Q (Stone, IAEA, INDC(NDS)-0833, 2021). A site's number counts its element's sites in the structure's order.", "The gradient at Ni is less sure than the known error says. In our repeats of gradients over 0.3 × 10²¹ V/m² that passed our other checks, our DFT code's and VASP's sizes differed by over a quarter at 17 of 48 sites of Ni and 12 of 44 of Ir, against 4% of all others."], "caution": "Some of these results are doubtful; see the notes after them.", "values": {"sites": {"Mg": {"Vzz_1e21_V_per_m2": -0.26, "asymmetry": 0.27, "Vzz_axis": "along c", "isotope": "25Mg", "quadrupole_coupling_size_MHz": 1.24, "highest_NQR_line_MHz": 0.367}, "Ni": {"Vzz_1e21_V_per_m2": -1.44, "asymmetry": 0.54, "isotope": "61Ni", "quadrupole_coupling_size_MHz": 5.65, "highest_NQR_line_MHz": 2.96}, "P1": {"Vzz_1e21_V_per_m2": 0.41, "asymmetry": 0.0}, "P2": {"Vzz_1e21_V_per_m2": -4.1, "asymmetry": 0.0}}}, "structure": {"cell": {"a": 6.106, "c": 3.725}, "sites": [["Mg", "3f", 0.4222, 0, 0], ["Ni", "3g", 0.7606, 0, 0.5], ["P", "1a", 0, 0, 0], ["P", "2d", "1/3", "2/3", 0.5]], "relaxed_in": "r²SCAN", "starting_structure": "a calculated one from the Alexandria database"}, "ground_state": {"method": "r²SCAN", "program": "our DFT code", "energy_above_hull_meV_per_atom": 47, "magnetic_order": "none"}, "notes_on_the_results": {"notes": ["At Ni, P1 and P2, a coarser mesh of k-points may change the gradient by up to a quarter, or by 0.04 × 10²¹ V/m² where it is small.", "The remaining notes are on the crystal's structure and ground state.", "Another structure of this formula, one from OQMD in space group Pnma, lies 24 meV per atom below the crystal."]}, "run_times": {"this_property": ["Our DFT code, r²SCAN single point with electric field gradients (9 atoms, 4,312 k-points): 10 s on 16 vCPUs (AMD EPYC).", "Our DFT code, r²SCAN single point with electric field gradients (9 atoms, 2,057 k-points): 37 s on 4 vCPUs (Intel Xeon).", "Together these used 5.1 vCPU-minutes."]}}